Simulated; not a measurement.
{"formula": "SrBi2Ta2O9", "space_group": "Cmc2_1", "property": "a dopant's or impurity's charge states, levels and formation energy", "of": {"defect": "Pt on Sr's site"}, "series": ["Guests on Sr's site in SrBi2Ta2O9 (Cmc2_1)", "Pt on Sr's site in different crystals"], "results": {"r²SCAN": {"method": {"name": "r²SCAN supercell at one k-point, searched from several starting structures in PBEsol, corrected for its size, and set against HSE06's band edges, with the energies of the states that are stable or nearly so from a larger supercell of 252 atoms", "program": "VASP 6.6.1 for the supercells and the alignment of the band edges, and our DFT code for the host's permittivities, gap in HSE06 and competing phases, with our own scripts for the search, the relaxations and the size correction", "known_error": "As it's run here, against 33 measured levels of 4d and 5d metals on a site (21 in Si or Ge), this method was 0.18 eV off on average, or 14% of the gap (35% at worst), and mostly too high, where guessing mid-gap is 26% off. Any that it didn't find in the gap (5) count as at its edge. That passed our mark. The tests of the method as it's run here weren't blind: the calculation, and our rules for which values count, were refined after results on those cases had been seen, though nothing was fitted to them. Formation energies were checked only for 8 interstitial 3d metals in Si, and were 0.43 eV (16%) from measured ones on average, and mostly too low.", "formation_energies": "They are VASP's, all lowered by 0.14 eV, which is our DFT code's difference from it on single points at a charge of 0, each with its own elements. That is because VASP's PAW files here are lighter. At a charge of −2 the shifted energy still lies about 0.13 eV below our DFT code's."}, "values": {"host_band_gap_in_HSE06_eV": 3.77, "stable_charges": [4, 2, 0, -2], "further_charges_may_be_stable": true, "transition_levels": [{"charges": "+4/+2", "above_valence_band_eV": 0.83, "below_conduction_band_eV": 2.94}, {"charges": "+2/0", "above_valence_band_eV": 1.6, "below_conduction_band_eV": 2.17}, {"charges": "0/-2", "above_valence_band_eV": 2.84, "below_conduction_band_eV": 0.93}], "formation_energy_with_fermi_level_at_valence_band_top_eV": {"+4": -2.7, "+2": -1.03, "+1": 0.63, "0": 2.16, "-1": 5.39, "-2": 7.84}, "formation_energy_with_fermi_level_in_mid_gap_eV": 2.16, "growth_for_these_energies": {"favours_the_defect": "most", "chemical_potentials_from_elements_at_0_K_eV": {"Pt": 0.0, "Sr": -6.16}, "in_equilibrium_with": ["O₂ gas at 1000 K and 1 bar", "elemental Pt", "solid BiTaO₄ from the Materials Project"]}, "capture_of_a_carrier": {"charge_before": 2, "captures": "electron", "zero_phonon_line_eV": 2.1, "relaxation_energy_eV": 1.87, "mean_phonon_energy_meV": null, "huang_rhys_factor": null, "classical_barrier_to_nonradiative_capture_eV": 0.01, "emission_peak_if_radiative_eV": null, "emission_width_at_300_K_eV": null}}, "bader_charges": {"method": "Bader's partition of r²SCAN's density in our DFT code, on VASP's structures and spins, in units of e. They are usually much smaller than formal charges.", "by_the_cell's_charge": {"+4": {"guest": 1.59, "atom_that_it_replaces": 1.63, "nearest_neighbours": [{"element": "O", "count": 6, "mean_charge": -1.07, "in_the_perfect_crystal": -1.35}]}, "+2": {"guest": 1.53, "atom_that_it_replaces": 1.63, "nearest_neighbours": [{"element": "O", "count": 6, "mean_charge": -1.18, "in_the_perfect_crystal": -1.35}]}, "0": {"guest": 0.79, "atom_that_it_replaces": 1.63, "nearest_neighbours": [{"element": "O", "count": 4, "mean_charge": -1.21, "in_the_perfect_crystal": -1.32}]}, "−2": {"guest": 0.0, "atom_that_it_replaces": 1.63, "nearest_neighbours": [{"element": "O", "count": 3, "mean_charge": -1.22, "in_the_perfect_crystal": -1.32}]}}}, "second_code": {"method": "Our DFT code repeated the stable states in r²SCAN as single points on VASP's structures and spins, with its own PAW files and its own energies of the elements. It then searched each for a lower electronic state, with the spin free and the atoms held. The structures, the band edges, any change in a larger supercell and any hydrogen-like estimate are taken from the first calculation, so those aren't checked.", "levels_above_valence_band": {"(+4/+2)": {"VASP_eV": 0.83, "dft_eV": 0.88, "difference_as_percent_of_the_gap": 1.3}, "(+2/0)": {"VASP_eV": 1.6, "dft_eV": 1.57, "difference_as_percent_of_the_gap": -0.7}, "(0/−2)": {"VASP_eV": 2.84, "dft_eV": 2.9, "difference_as_percent_of_the_gap": 1.7}}, "formation_energy_from_the_elements_in_mid_gap": {"VASP_eV": 8.46, "dft_eV": 8.33, "difference_as_percent": -1.6}, "search_by_charge": {"+4": "It found no state more than 0.05 eV lower.", "+2": "It found no state more than 0.05 eV lower.", "0": "It found no state more than 0.05 eV lower.", "−2": "It found no state more than 0.05 eV lower."}}, "g0w0": {"method": "Our DFT code ran G₀W₀ from r²SCAN, without spin–orbit coupling, on the host's own cell, with a k-mesh of 5×5×2, and on the defect's closed shells, with the supercell's 112 sites and one k-point. A closed shell's quasiparticle gives the level with the atoms held, and our own code corrects that for the cell's size, taking its charge as a point. VASP's energy of the relaxation that follows is added where an electron leaves, and subtracted where one arrives. A level that takes several electrons at once is the mean of its steps. These levels weren't converged in the cell's size or checked against measurements, and a d or f level can depend strongly on the functional from which G₀W₀ starts.", "host's_gap_eV": 4.11, "levels": {"(+2/0)": {"doubt": "Our DFT code warned of this quasiparticle, or it mixes several of r²SCAN's orbitals.", "G₀W₀'s_level_above_its_valence_band_eV": 1.46, "as_percent_of_its_gap": 36, "steps": [{"from_charge": 2, "to_charge": 1, "G₀W₀'s_level_with_the_atoms_held_eV": 3.5, "r²SCAN's_relaxation_energy_eV": 1.87, "change_in_a_larger_supercell_eV": 0.07}, {"from_charge": 0, "to_charge": 1, "G₀W₀'s_level_with_the_atoms_held_eV": 0.11, "r²SCAN's_relaxation_energy_eV": 1.22, "change_in_a_larger_supercell_eV": -0.11}]}}}}, "HSE06": {"method": {"name": "HSE06 supercell at one k-point, with the atoms relaxed from where r²SCAN left them after a search in PBEsol, and corrected for its size, with r²SCAN's changes of energy in a larger supercell of 252 atoms", "program": "Our DFT code, after the semilocal runs in VASP 6.6.1, with our own scripts for the search, the relaxations and the size correction", "known_error": "As it's run here, against 33 measured levels of 4d and 5d metals on a site (21 in Si or Ge), this method was 0.12 eV off on average, or 10% of the gap (32% at worst), and mostly too high, where guessing mid-gap is 26% off. Any that it didn't find in the gap (6) count as at its edge. That passed our mark. The tests of the method as it's run here weren't blind: the calculation, and our rules for which values count, were refined after results on those cases had been seen, though nothing was fitted to them."}, "values": {"host_band_gap_eV": 3.76, "stable_charges": [2, 0, -2], "further_charges_may_be_stable": true, "transition_levels": [{"charges": "+2/0", "above_valence_band_eV": 1.34, "below_conduction_band_eV": 2.42}, {"charges": "0/-2", "above_valence_band_eV": 3.01, "below_conduction_band_eV": 0.74}]}}, "DD-RSH-CAM": {"method": {"name": "DD-RSH-CAM supercell at one k-point, with the atoms relaxed from where r²SCAN left them after a search in PBEsol, and corrected for its size, with r²SCAN's changes of energy in a larger supercell of 252 atoms", "program": "Our DFT code, after the semilocal runs in VASP 6.6.1, with our own scripts for the search, the relaxations and the size correction", "known_error": "As it's run here, against 31 measured levels of 4d and 5d metals on a site (21 in Si or Ge), this method was 0.17 eV off on average, or 13% of the gap (32% at worst), and mostly too high, where guessing mid-gap is 25% off. Any that it didn't find in the gap (6) count as at its edge. That passed our mark. It gave no value for 2 more. The tests of the method as it's run here weren't blind: the calculation, and our rules for which values count, were refined after results on those cases had been seen, though nothing was fitted to them."}, "values": {"host_band_gap_eV": 4.43, "stable_charges": [2, 0, -2], "further_charges_may_be_stable": true, "transition_levels": [{"charges": "+2/0", "above_valence_band_eV": 1.46, "below_conduction_band_eV": 2.97}, {"charges": "0/-2", "above_valence_band_eV": 3.59, "below_conduction_band_eV": 0.85}]}}}, "formation_energy_from_the_elements_in_mid_gap": {"about": "The guest comes from its element at 0 K, and any atom that it replaces returns to its own, so no compound limits their chemical potentials. The Fermi level is in the middle of HSE06's gap, and each method has its own lowest charge there. The elements have r²SCAN's structures and magnetic orders in each method, but for weak moments and moves worth under 0.05 eV, and any change that r²SCAN found in a larger supercell is added in each. Unless it's noted otherwise, the r²SCAN and rev-vdW-DF2 values are VASP's, shifted by our DFT code's difference from it on single points in r²SCAN. The HSE06 value comes from the same code and supercells as its levels, with no dispersion forces. The rev-vdW-DF2 value comes from single points in VASP on r²SCAN's structures and spins, at each charge within 0.5 eV of the lowest in r²SCAN. HSE06's and rev-vdW-DF2's formation energies haven't been checked against measurements. HSE06's value rests on elemental Pt, and a hybrid is poorly suited to a metal with partly filled d bands.", "r²SCAN": {"program": "VASP, shifted towards our DFT code", "charge": 0, "energy_eV": 8.33}, "HSE06": {"program": "our DFT code", "charge": 0, "energy_eV": 7.7, "by_charge_with_fermi_level_at_valence_band_top_eV": {"+2": 5.03, "0": 7.7, "−2": 13.73}}, "rev-vdW-DF2": {"program": "VASP, shifted towards our DFT code", "charge": 0, "energy_eV": 8.35}, "agreement": {"on_the_sign": "they agree", "spread_eV": 0.65, "spread_as_percent_of_the_mean_size": 8}}, "explaining_quantities": {"about": "These are for the first supercell, and the charges that came out stable, except those whose energy is only an estimate. Each functional relaxes from the last one's structure, and stops once it's predicted to gain under 8 meV more (16 in r²SCAN, after its first step), so distances may be a few hundredths of an Å off its own minimum, or still the last one's. One k-point can split bonds that should be equal, by as much as 6% for a soft centre in a narrow gap, and so a splitting of that size doesn't show a real distortion. A guest's move off its site may be false too. Orbitals are Kohn–Sham ones at the supercell's one k-point, which misses the band edges, and count from that functional's own valence-band top with no correction for the cell's charge, so they aren't transition levels. The nearest atoms needn't all be bonded.", "host_band_edges_on_r²SCAN's_structure_with_the_mean_potentials_aligned": {"r²SCAN": {"valence_band_top_eV": 0.0, "conduction_band_bottom_eV": 2.92}, "HSE06": {"valence_band_top_eV": -0.57, "conduction_band_bottom_eV": 3.2}}, "host_static_permittivity_in_r²SCAN_principal_values": [65.8, 75.7, 85.4], "r²SCAN": {"moments_and_shares": "within VASP's atomic spheres", "nearest_atoms_of_the_replaced_atom_Å": {"O": [2.52, 2.58, 2.58, 2.61, 2.61, 2.7, 2.78, 2.78, 2.88, 3.0, 3.0, 3.03]}, "by_charge": {"+4": {"nearest_atoms_Å": {"O": [2.01, 2.01, 2.04, 2.04, 2.06, 2.07, 2.91, 3.12, 3.21], "Ta": [2.92, 2.97], "Sr": [3.41]}, "guest_off_its_site_Å": 0.98, "largest_move_of_a_host_atom_Å": 1.55, "the_cell's_moment_μB": 0, "highest_filled_orbital": {"eV": 0.09, "percent_on_the_guest": 28}, "lowest_empty_orbital": {"eV": 2.65, "percent_on_the_guest": 50}}, "+2": {"nearest_atoms_Å": {"O": [1.99, 2.01, 2.03, 2.15, 2.18, 2.2, 3.23, 3.31, 3.33], "Ta": [2.86, 3.29, 3.31]}, "guest_off_its_site_Å": 0.82, "largest_move_of_a_host_atom_Å": 0.56, "the_cell's_moment_μB": 0, "highest_filled_orbital": {"eV": -0.02, "percent_on_the_guest": 4}, "lowest_empty_orbital": {"eV": 2.3, "percent_on_the_guest": 54}}, "0": {"nearest_atoms_Å": {"O": [2.01, 2.02, 2.03, 2.07, 3.19, 3.23, 3.41], "Ta": [2.85, 2.86, 2.93, 2.99], "Bi": [3.29]}, "guest_off_its_site_Å": 1.82, "largest_move_of_a_host_atom_Å": 0.16, "the_cell's_moment_μB": 0, "highest_filled_orbital": {"eV": 0.28, "percent_on_the_guest": 54}, "lowest_empty_orbital": {"eV": 3.23, "percent_on_the_guest": 4}}, "-2": {"nearest_atoms_Å": {"O": [2.0, 2.01, 2.37, 2.9, 3.2, 3.24, 3.32], "Ta": [2.71, 2.75, 2.83, 2.91], "Bi": [3.17]}, "guest_off_its_site_Å": 1.86, "largest_move_of_a_host_atom_Å": 0.78, "the_cell's_moment_μB": 0, "highest_filled_orbital": {"eV": 1.06, "percent_on_the_guest": 45}, "lowest_empty_orbital": {"eV": 3.33, "percent_on_the_guest": 0}}}}, "HSE06": {"moments_and_shares": "Hirshfeld's and Voronoi's, in our DFT code", "nearest_atoms_of_the_replaced_atom_Å": {"O": [2.52, 2.58, 2.58, 2.59, 2.6, 2.69, 2.78, 2.78, 2.88, 2.96, 2.96, 3.04]}, "by_charge": {"+4": {"is_settled": false, "nearest_atoms_Å": {"O": [1.97, 1.99, 2.02, 2.02, 2.04, 2.06, 2.89, 3.14, 3.23], "Ta": [2.88, 2.94], "Sr": [3.4]}, "guest_off_its_site_Å": 1.01, "largest_move_of_a_host_atom_Å": 1.58, "the_cell's_moment_μB": 0, "highest_filled_orbital": {"eV": 0.01, "percent_on_the_guest": 0}, "lowest_empty_orbital": {"eV": 3.88, "percent_on_the_guest": 33}}, "+2": {"nearest_atoms_Å": {"O": [1.95, 1.98, 1.99, 2.13, 2.17, 2.18, 3.24, 3.29, 3.3], "Ta": [2.85, 3.28, 3.29]}, "guest_off_its_site_Å": 0.82, "largest_move_of_a_host_atom_Å": 0.58, "the_cell's_moment_μB": 0, "highest_filled_orbital": {"eV": 0.0, "percent_on_the_guest": 0}, "lowest_empty_orbital": {"eV": 3.55}}, "0": {"nearest_atoms_Å": {"O": [2.0, 2.01, 2.02, 2.04, 3.19, 3.22, 3.4], "Ta": [2.85, 2.87, 2.91, 2.99], "Bi": [3.32]}, "guest_off_its_site_Å": 1.79, "largest_move_of_a_host_atom_Å": 0.15, "the_cell's_moment_μB": 0, "highest_filled_orbital": {"eV": 0.13, "percent_on_the_guest": 30}, "lowest_empty_orbital": {"eV": 4.1, "percent_on_the_guest": 2}}, "-2": {"nearest_atoms_Å": {"O": [1.99, 2.0, 2.33, 2.91, 3.21, 3.22, 3.31], "Ta": [2.72, 2.75, 2.82, 2.89], "Bi": [3.2]}, "guest_off_its_site_Å": 1.84, "largest_move_of_a_host_atom_Å": 0.79, "the_cell's_moment_μB": 0, "highest_filled_orbital": {"eV": 1.23, "percent_on_the_guest": 41}, "lowest_empty_orbital": {"eV": 4.22, "percent_on_the_guest": 0}}}}, "DD-RSH-CAM": {"moments_and_shares": "Hirshfeld's and Voronoi's, in our DFT code", "nearest_atoms_of_the_replaced_atom_Å": {"O": [2.53, 2.58, 2.58, 2.59, 2.59, 2.7, 2.78, 2.78, 2.88, 2.91, 2.91, 3.03]}, "by_charge": {"+4": {"is_settled": false, "nearest_atoms_Å": {"O": [1.96, 1.97, 2.01, 2.01, 2.04, 2.06, 2.88, 3.13, 3.23], "Ta": [2.87, 2.93], "Sr": [3.4]}, "guest_off_its_site_Å": 1.01, "largest_move_of_a_host_atom_Å": 1.6, "the_cell's_moment_μB": 0, "highest_filled_orbital": {"eV": 0.0, "percent_on_the_guest": 0}, "lowest_empty_orbital": {"eV": 4.69, "percent_on_the_guest": 13}}, "+2": {"nearest_atoms_Å": {"O": [1.94, 1.96, 1.97, 2.13, 2.19, 2.19, 3.24, 3.26, 3.26], "Ta": [2.84, 3.27, 3.28]}, "guest_off_its_site_Å": 0.82, "largest_move_of_a_host_atom_Å": 0.57, "the_cell's_moment_μB": 0, "highest_filled_orbital": {"eV": -0.01, "percent_on_the_guest": 0}, "lowest_empty_orbital": {"eV": 4.3, "percent_on_the_guest": 41}}, "0": {"nearest_atoms_Å": {"O": [2.01, 2.02, 2.02, 2.02, 3.2, 3.21, 3.41], "Ta": [2.86, 2.88, 2.9, 2.98], "Bi": [3.33]}, "guest_off_its_site_Å": 1.79, "largest_move_of_a_host_atom_Å": 0.16, "the_cell's_moment_μB": 0, "highest_filled_orbital": {"eV": 0.1, "percent_on_the_guest": 20}, "lowest_empty_orbital": {"eV": 4.77, "percent_on_the_guest": 2}}, "-2": {"nearest_atoms_Å": {"O": [2.0, 2.0, 2.33, 2.86, 3.22, 3.22, 3.31], "Ta": [2.72, 2.74, 2.84, 2.89], "Bi": [3.23]}, "guest_off_its_site_Å": 1.82, "largest_move_of_a_host_atom_Å": 0.79, "the_cell's_moment_μB": 0, "highest_filled_orbital": {"eV": 1.44, "percent_on_the_guest": 44}, "lowest_empty_orbital": {"eV": 4.91, "percent_on_the_guest": 0}}}}}, "structure": {"host": {"relaxed_in": "r²SCAN", "relaxed_by": "our DFT code", "cell": {"a": 25.143, "b": 5.553, "c": 5.558}, "sites": [["Sr", "4a", 0, 0.2478, 0], ["Bi", "8b", 0.1999, 0.2819, 0.0875], ["Ta", "8b", 0.0833, 0.2521, 0.4973], ["O", "4a", 0, 0.2068, 0.4833], ["O", "8b", 0.0675, 0.4914, 0.7453], ["O", "8b", 0.0836, 0.0127, 0.2263], ["O", "8b", 0.1567, 0.317, 0.4776], ["O", "8b", 0.2503, 0.0204, 0.2961]], "starting_structure": "a measured one from the Crystallography Open Database"}, "defect_in_r²SCAN": {"supercell_vectors_Å": [[0.0, 0.0, -11.117], [0.0, 11.105, -5.558], [12.571, -2.776, 0.0]], "the_16_nearest_atoms_from_the_guest_by_charge_Å": {"+4": [["O", -0.06, 2.0, -0.14], ["O", 1.49, 0.44, 1.27], ["O", -1.58, 0.35, 1.24], ["O", 1.57, 0.27, -1.28], ["O", -1.58, 0.29, -1.3], ["O", 0.24, -2.04, 0.27], ["O", 1.53, -2.25, 1.03], ["Ta", 2.2, 1.91, -0.09], ["Ta", -2.29, 1.89, -0.04], ["O", -0.1, -1.17, 2.89], ["O", -0.02, -1.22, -2.97], ["Sr", -0.11, 1.87, 2.85], ["Sr", -0.09, 1.84, -2.88], ["Ta", 1.93, -0.95, 2.8], ["O", -2.07, -2.47, -1.43], ["O", -2.28, -2.44, 1.39]], "+2": [["O", -0.43, -0.43, 1.89], ["O", 1.7, -1.01, 0.37], ["O", 1.08, 1.48, 0.86], ["O", -0.51, -2.02, -0.57], ["O", 0.96, 0.96, -1.71], ["O", -1.83, 1.13, 0.46], ["Ta", 1.75, 0.01, 2.27], ["O", -0.46, 3.1, -0.79], ["Ta", 1.54, 2.82, -0.71], ["Ta", 1.62, -2.79, -0.72], ["O", -2.88, -1.45, 0.75], ["O", 1.63, -1.68, -2.36], ["Ta", -2.62, 0.0, 2.06], ["O", -2.26, 1.45, -2.18], ["Sr", -0.52, 2.87, 2.18], ["Sr", -0.54, -2.86, 2.19]], "0": [["O", 0.16, 1.46, -1.38], ["O", -0.26, -1.37, 1.46], ["O", 0.13, 1.43, 1.43], ["O", -0.25, -1.44, -1.46], ["Ta", -0.24, 0.08, -2.84], ["Ta", -0.21, -2.85, 0.08], ["Ta", -0.27, 2.92, 0.06], ["Ta", -0.25, 0.05, 2.98], ["O", 1.83, -2.61, 0.0], ["O", -2.11, 2.45, 0.0], ["Bi", -3.23, 0.25, 0.59], ["O", 1.82, -0.2, -2.87], ["O", 1.8, -0.19, 2.96], ["O", -2.09, 0.44, 2.75], ["O", -2.09, 0.45, -2.79], ["O", 1.78, 3.14, 0.04]], "-2": [["O", -0.2, -1.44, 1.38], ["O", 0.15, 1.39, -1.45], ["O", 0.03, 1.76, 1.59], ["Ta", -0.18, -2.7, -0.19], ["Ta", -0.22, -0.11, -2.74], ["Ta", -0.21, 0.08, 2.82], ["O", -0.38, -1.99, -2.08], ["Ta", -0.24, 2.91, -0.01], ["Bi", -3.13, 0.23, 0.47], ["O", 1.87, -2.59, -0.19], ["O", -2.1, 2.46, -0.15], ["O", 1.83, -0.14, 2.77], ["O", -2.09, 0.37, 2.66], ["O", 1.82, -0.27, -2.94], ["O", -2.07, 0.34, -2.86], ["O", 1.81, 3.11, -0.08]]}}}, "notes": {"on all the methods": ["Charges from +4 to −2 were calculated, in a supercell of 112 atoms whose images lie 11.1 Å apart. There, at one mean-value k-point, away from Γ, VASP relaxed 147 defect structures with PBEsol, and then, with r²SCAN, the best at each charge that the defect held. A relaxation stops, often at its first step in the second functional, once it is predicted to gain under 4 meV more in the first or 8 meV in the second (16 after its first step), and that gain is counted. One that runs out of steps may have up to 50 meV left. The size correction (after Kumagai and Oba) uses a static permittivity of 66 to 85 by axis. Of the structures in PBEsol, 64 began from random distortions, at charges of +4, +2, +1, 0, −1 and −2, and four of these came to no usable end. Where PBEsol left other forms near the best there, the lowest few were relaxed in r²SCAN too. Last, 13 in PBEsol began from the best structure of a nearby charge. That stage, with its finds carried to nearby charges, lowered the first supercell's own state by 0.32 eV at +2, 0.11 eV at 0 and 0.12 eV at −2. Since the first supercell's size can decide between close structures, one more of them, at a charge of +4, was relaxed in r²SCAN in a larger one too. So was one that came of relaxing a winner's structure at a nearby charge in the first supercell, at a charge of +2. For the charge +4 such a structure lies 0.30 eV (8% of HSE06's gap) below the earlier choice there, and 0.07 eV above it in the first supercell. It takes that one's place in both cells. A structure that was replaced didn't go on to the hybrids, in which it could be the lower.", "No charge more positive than +4 was calculated, though it may reach one, so a level may be missing, and the formation energy too high.", "Only the nearest neighbours are listed, so longer bonds may be left out.", "Every value leaves out spin–orbit coupling, which in r²SCAN narrows the host's gap by 0.02 eV (1%). It is strong in the 5d shell of Pt, so any level or spin that involves that shell is less sure.", "The host was relaxed with its symmetry kept. On a coarser k-mesh that both codes took, VASP's gap with the supercell's PAW files differs from our DFT code's in HSE06 by −0.061 eV (−1.6%), and in DD-RSH-CAM by −0.062 eV (−1.4%). The conduction-band bottom is set by our DFT code's gap, so depths below it from VASP's cells would change by as much against VASP's own.", "DD-RSH-CAM's share of exact exchange comes from the electronic permittivity in r²SCAN, and wasn't made self-consistent. Fitted to the screening in the random-phase approximation on r²SCAN's bands, its inverse range is 1.40 Å⁻¹.", "The search can still miss a lower structure. In 91 settled defects of a random sample, twelve further random starting structures at each charge that they held lowered the least energy at some Fermi level by over 0.1 eV in 11, in r²SCAN's first supercell. The median of those falls was 0.4 eV (17% of the gap), and the largest 1.9 eV. Counting unstable charges too, 27 of 424 states fell by over 0.1 eV. This record's values include no such further random structures.", "At a charge of +2, 0 and −2, the stage with random starts replaced the search's earlier state, for a gain of under 0.5 eV. That earlier state didn't go on to any larger supercell or hybrid, where it could be the lower. ", "To scale any error here, 0.1 eV is 2.7% of this crystal's gap in HSE06. The tests and other runs of ours that the methods' notes cite mostly used earlier builds of the programs."], "on r²SCAN": ["Aligned by the mean electrostatic potential, HSE06's valence-band top lies 0.57 eV below r²SCAN's, and its conduction-band bottom 0.28 eV above r²SCAN's, whose gap is 2.92 eV with the supercell's settings. Unless it is said below, a deep level stays put while those edges move, so its depth changes by that edge's shift.", "With r²SCAN, VASP also relaxed the states that are stable or nearly so in a larger supercell, of 252 atoms whose images lie 15.1 Å apart, and corrected them likewise. That changed their energies by −0.11 eV at +4, −0.08 eV at +3, −0.03 eV at +2, +0.04 eV at +1, −0.08 eV at 0, 0.00 eV at −1 and −0.03 eV at −2. The results include those changes, while the structures and the relaxation that follows a capture are the first cell's. Any other charge takes the change of the nearest one that was repeated, or of that one's earlier structure where the larger cell chose another. Counting from the valence-band top, and with the structures that the larger cell chose, the first cell alone gave (+4/+2) at 0.79 eV; (+2/+1) at 1.59 eV; (+1/0) at 1.65 eV; (0/−2) at 2.82 eV.", "The level (+4/+2) takes more than one electron at once (negative U), and there the charge +3 lies 1.44 eV higher. The level (+2/0) takes more than one electron at once, but there the charge +1 lies 0.07 eV higher, so near that a negative U isn't shown. The level (0/−2) takes more than one electron at once (negative U), and there the charge −1 lies 0.39 eV higher.", "At a charge of +2, it has 6 O at 1.99 to 2.20 Å, where Sr had 12 O at 2.53 to 3.03 Å (of which 6 O are now 3.23 to 3.78 Å away), and lies 0.8 Å off the site. At a charge of +4, it has 7 O at 2.01 to 2.91 Å, where Sr had 12 O at 2.53 to 3.03 Å (of which 5 O are now 3.12 to 3.73 Å away), and lies 1.0 Å off the site, and one O atom has moved 1.6 Å towards the defect's site, and two O have formed a bond of 1.51 Å. At a charge of 0, it has 4 O at 2.01 to 2.07 Å, where Sr had 12 O at 2.53 to 3.03 Å (of which 8 O are now 3.19 to 4.46 Å away), and lies 1.8 Å off the site. At a charge of −2, it has 4 O at 2.00 to 2.90 Å, where Sr had 12 O at 2.53 to 3.03 Å (of which 8 O are now 3.20 to 4.58 Å away), and lies 1.9 Å off the site, and one O atom has moved 0.8 Å away from the defect's site.", "At a charge of +2 the defect can capture an electron from the conduction-band bottom, which frees 2.10 eV. The atoms then move, by 20.7 amu^½ Å in mass-weighted distance, and give 1.87 eV to phonons, so the emission peaks at 0.24 eV. Of that relaxation, 0.30 eV is the correction for the cell's size, mostly for the ions' polarisation beyond it. The motion and its forces are only those within the cell. The two states' parabolas cross 0.01 eV up, which is the classical barrier to capture without light. Any error in HSE06's gap passes into these energies. This capture is at the level (+2/+1), 1.66 eV above the valence-band top and 2.10 eV below the conduction-band bottom. That isn't among the levels above, since the state at a charge of +1 misses being stable by 0.07 eV where it comes nearest. In that state, with one unpaired electron and 91% of the atoms' spin on one Pt and one O, it has 5 O at 2.03 to 2.25 Å, where Sr had 12 O at 2.53 to 3.03 Å (of which 7 O are now 3.16 to 3.67 Å away), and lies 1.0 Å off the site. With the atoms held, the captured electron's level lies near its band as the supercell's own run has that, which needn't be at the edge from which these energies count. So it may be mixed with that band's states, which would weaken the forces, and the phonons' energy, the Huang–Rhys factor and any emission's width aren't settled. This isn't the light of a transition within Pt's own d or f shells, which wasn't calculated. By these energies so much of what the capture frees goes to phonons that it would hardly give light, so its peak is only for information. In our tests of an earlier version of this method in GaN, emission peaks were 0.15 to 0.9 eV too low, or 4 to 26% of its gap.", "At a charge of 0 at least one starting structure didn't settle, or moved atoms too far out for this cell, and is left out. Where Pt has a partly filled d or f shell, its levels are less sure, since r²SCAN misplaces such a shell.", "With the Fermi level at the valence-band top, the formation energy is −0.43 eV at a charge of +3. By these runs that charge is never stable.", "O₂ is taken as no richer than at 1000 K and 1 bar, and all else is at 0 K. With the Fermi level less than 0.67 eV above the valence-band top its energy is below zero, so it would form until it had pushed the Fermi level back.", "In such a compound of Bi and Ta, HSE06's gap may be too wide as well as too narrow, and the levels' depths err with it. The edges' error also passes into the formation energies of charged states, and of those with a shallow or localised carrier.", "At a charge of +4, some of the holes are in a bond between the host's own O atoms. In r²SCAN the lowest such bond that we found in the perfect crystal, calculated likewise, has its own level (+2/0) 0.75 eV above the valence-band top. To move two of the defect's holes into one far away would cost 0.16 eV at +4.", "The chemical potentials rest on energies at 0 K in r²SCAN, by our DFT code, of the elements, the host and any competing phases, each relaxed within its symmetry and searched for lower magnetic states in small cells. Those phases were picked from lists of known and predicted crystals by earlier calculations and learned potentials' estimates, so one may have been missed. Unmeasured cells that seem to be only the host with a little of the guest weren't counted."], "on HSE06": ["Our DFT code then relaxed the perfect cell and seven of the defect's structures in HSE06, on the same lattice. The perfect cell's atoms moved by up to 0.07 Å, which gained 0.29 eV, and the defect's structures were given the same moves beforehand. The valence-band top and the gap of 3.76 eV are HSE06's by our DFT code for the crystal's own cell, whose atoms were relaxed likewise, but on a k-mesh and with its symmetry kept. That narrowed the gap by 0.01 eV.", "At a charge of +4, some of the holes are in a bond between the host's own O atoms. In HSE06 the lowest such bond that we found in the perfect crystal, calculated likewise, has its own level (+2/0) 0.88 eV above the valence-band top. The defect's state in HSE06 lies only 0.12 eV lower than it would with such holes in such bonds far away, so they are taken as the host's, and that method counts no charge from +4 up. Whether a charge more positive than +2 is stable isn't known.", "At each structure's end our DFT code searched for a lower electronic state, with the net spin free. The atoms were held in that search, so it can miss a state that is lower only once they have moved. For the states that count it found none more than 0.03 eV lower.", "With r²SCAN, VASP also relaxed the states that are stable or nearly so in a larger supercell, of 252 atoms whose images lie 15.1 Å apart, and corrected them likewise. That changed their energies by −0.11 eV at +4, −0.08 eV at +3, −0.03 eV at +2, +0.04 eV at +1, −0.08 eV at 0, 0.00 eV at −1 and −0.03 eV at −2. HSE06 wasn't run in that cell, and its energies at those charges are given the same changes. Any other charge takes the change of the nearest one that was repeated, or of that one's earlier structure where the larger cell chose another.", "As the Fermi level rises through the gap, the defect's charge seems to go from +4 to +2, then 0, then −2. (+4/+2) isn't settled, and came out 0.94 eV above the valence-band top and 2.81 eV below the conduction-band bottom. It takes more than one electron at once (negative U), and there the charge +3 lies 1.35 eV higher. (+2/0) lies 1.34 eV above the valence-band top and 2.42 eV below the conduction-band bottom. It takes more than one electron at once (negative U), and there the charge +1 lies 0.20 eV higher. (0/−2) lies 3.01 eV above the valence-band top and 0.74 eV below the conduction-band bottom. It takes more than one electron at once (negative U), and there the charge −1 lies 0.65 eV higher.", "Counting from the valence-band top, the study from r²SCAN's energies, in HSE06's gap of 3.77 eV on r²SCAN's structure, has (+4/+2) at 0.83 eV; (+2/0) at 1.60 eV; (0/−2) at 2.84 eV.", "At a charge of +2, it has 6 O at 1.95 to 2.18 Å, where Sr had 12 O at 2.52 to 3.04 Å (of which 6 O are now 3.24 to 3.76 Å away), and lies 0.8 Å off the site. At a charge of +4, it has 7 O at 1.97 to 2.89 Å, where Sr had 12 O at 2.52 to 3.04 Å (of which 5 O are now 3.14 to 3.72 Å away), and lies 1.0 Å off the site, and one O atom has moved 1.6 Å towards the defect's site, and two O have formed a bond of 1.46 Å. At a charge of 0, it has 4 O at 2.00 to 2.04 Å, where Sr had 12 O at 2.52 to 3.04 Å (of which 8 O are now 3.19 to 4.42 Å away), and lies 1.8 Å off the site. At a charge of −2, it has 4 O at 1.99 to 2.91 Å, where Sr had 12 O at 2.52 to 3.04 Å (of which 8 O are now 3.22 to 4.55 Å away), and lies 1.8 Å off the site, and one O atom has moved 0.8 Å away from the defect's site.", "The defect's own relaxation in HSE06 gained 0.12 eV at +4, 0.10 eV at +3, 0.05 eV at +2, 0.04 eV at +1, 0.04 eV at 0, 0.03 eV at −1 and 0.05 eV at −2.", "The following capture's numbers are only for information, and aren't settled, since one of its two states isn't counted as stable. At a charge of +2 the defect can capture an electron from the conduction-band bottom, which frees 2.22 eV. The atoms then move, by 21.1 amu^½ Å in mass-weighted distance, and give 2.22 eV to phonons, so the emission peaks at 0.00 eV. Of that relaxation, 0.31 eV is the correction for the cell's size, mostly for the ions' polarisation beyond it. The motion and its forces are only those within the cell. By the forces that set off that motion, the phonons' mean energy is 52 meV, and so the Huang–Rhys factor is 42. That makes the band 0.80 eV wide at half its height in the cold, and 0.92 eV at 300 K. The two states' parabolas cross 0.00 eV up, which is the classical barrier to capture without light. Any error in HSE06's gap passes into these energies. This capture is at the level (+2/+1), 1.54 eV above the valence-band top and 2.22 eV below the conduction-band bottom. That isn't among the levels above, since the state at a charge of +1 misses being stable by 0.20 eV where it comes nearest. In that state, with one unpaired electron and 91% of the atoms' spin on one Pt and one O, it has 5 O at 2.00 to 2.20 Å, where Sr had 12 O at 2.52 to 3.04 Å (of which 7 O are now 3.16 to 3.69 Å away), and lies 1.1 Å off the site.", "At a charge of 0 at least one starting structure didn't settle, or moved atoms too far out for this cell, and is left out. Where Pt has a partly filled d or f shell, its levels are less sure, since its starting structures and spins come from semilocal functionals, and a hybrid too can misplace such a shell.", "In such a compound of Bi and Ta, HSE06's gap may be too wide as well as too narrow, and the levels' depths err with it."], "on DD-RSH-CAM": ["Our DFT code then relaxed the perfect cell and seven of the defect's structures in DD-RSH-CAM, on the same lattice. The perfect cell's atoms moved by up to 0.13 Å, which gained 1.06 eV, and the defect's structures were given the same moves beforehand. The valence-band top and the gap of 4.43 eV are DD-RSH-CAM's by our DFT code for the crystal's own cell, whose atoms were relaxed likewise, but on a k-mesh and with its symmetry kept. That narrowed the gap by 0.03 eV. DD-RSH-CAM's share of exact exchange falls from 100% at short range to 19% at long range, which is the inverse of the crystal's electronic permittivity, and is half way between at 0.3 Å. Where a band edge is made of d levels whose shell isn't full, DD-RSH-CAM's gap can be far too wide: by 1 to 3 eV in the monoxides from MnO to NiO (Liu et al., 2020, J. Phys.: Condens. Matter 32, 015502). In our tests it is 0.7 eV too wide in TiO₂, whose shell is empty, and in LiCoO₂, whose cobalt has no moment, it is 6.5 eV where HSE06 gives 4.2.", "At a charge of +4, some of the holes are in a bond between the host's own O atoms. In DD-RSH-CAM the lowest such bond that we found in the perfect crystal, calculated likewise, has its own level (+2/0) 1.38 eV above the valence-band top. The defect's state in DD-RSH-CAM lies only 0.07 eV lower than it would with such holes in such bonds far away, so they are taken as the host's, and that method counts no charge from +4 up. Whether a charge more positive than +2 is stable isn't known.", "At each structure's end our DFT code searched for a lower electronic state, with the net spin free. The atoms were held in that search, so it can miss a state that is lower only once they have moved. For the states that count it found none more than 0.03 eV lower.", "With r²SCAN, VASP also relaxed the states that are stable or nearly so in a larger supercell, of 252 atoms whose images lie 15.1 Å apart, and corrected them likewise. That changed their energies by −0.11 eV at +4, −0.08 eV at +3, −0.03 eV at +2, +0.04 eV at +1, −0.08 eV at 0, 0.00 eV at −1 and −0.03 eV at −2. DD-RSH-CAM wasn't run in that cell, and its energies at those charges are given the same changes. Any other charge takes the change of the nearest one that was repeated, or of that one's earlier structure where the larger cell chose another.", "As the Fermi level rises through the gap, the defect's charge seems to go from +4 to +2, then 0, then −2. (+4/+2) isn't settled, and came out 1.42 eV above the valence-band top and 3.01 eV below the conduction-band bottom. It takes more than one electron at once (negative U), and there the charge +3 lies 1.11 eV higher. (+2/0) lies 1.46 eV above the valence-band top and 2.97 eV below the conduction-band bottom. It takes more than one electron at once (negative U), and there the charge +1 lies 0.19 eV higher. (0/−2) lies 3.59 eV above the valence-band top and 0.85 eV below the conduction-band bottom. It takes more than one electron at once (negative U), and there the charge −1 lies 0.66 eV higher.", "Counting from the valence-band top, the study from r²SCAN's energies, in HSE06's gap of 3.8 eV, has (+4/+2) at 0.83 eV; (+2/0) at 1.60 eV; (0/−2) at 2.84 eV. That puts (+4/+2) 2.93 eV, (+2/0) 2.17 eV and (0/−2) 0.93 eV below HSE06's conduction-band bottom.", "At a charge of +2, it has 6 O at 1.94 to 2.19 Å, where Sr had 12 O at 2.53 to 3.03 Å (of which 6 O are now 3.24 to 3.73 Å away), and lies 0.8 Å off the site. At a charge of +4, it has 7 O at 1.96 to 2.88 Å, where Sr had 12 O at 2.53 to 3.03 Å (of which 5 O are now 3.13 to 3.69 Å away), and lies 1.0 Å off the site, and one O atom has moved 1.6 Å towards the defect's site, and two O have formed a bond of 1.43 Å. At a charge of 0, it has 4 O at 2.02 Å, where Sr had 12 O at 2.53 to 3.03 Å (of which 8 O are now 3.21 to 4.38 Å away), and lies 1.8 Å off the site. At a charge of −2, it has 4 O at 2.00 to 2.86 Å, where Sr had 12 O at 2.53 to 3.03 Å (of which 8 O are now 3.22 to 4.48 Å away), and lies 1.8 Å off the site, and one O atom has moved 0.8 Å away from the defect's site.", "The defect's own relaxation in DD-RSH-CAM gained 0.23 eV at +4, 0.20 eV at +3, 0.13 eV at +2, 0.11 eV at +1, 0.13 eV at 0, 0.09 eV at −1 and 0.13 eV at −2.", "The following capture's numbers are only for information, and aren't settled, since one of its two states isn't counted as stable. At a charge of +2 the defect can capture an electron from the conduction-band bottom, which frees 2.78 eV. The atoms then move, by 21.0 amu^½ Å in mass-weighted distance, and give 2.38 eV to phonons, so the emission peaks at 0.40 eV. Of that relaxation, 0.33 eV is the correction for the cell's size, mostly for the ions' polarisation beyond it. The motion and its forces are only those within the cell. By the forces that set off that motion, the phonons' mean energy is 55 meV, and so the Huang–Rhys factor is 43. That makes the band 0.85 eV wide at half its height in the cold, and 0.96 eV at 300 K. The two states' parabolas cross 0.02 eV up, which is the classical barrier to capture without light. Any error in DD-RSH-CAM's gap passes into these energies. This capture is at the level (+2/+1), 1.65 eV above the valence-band top and 2.78 eV below the conduction-band bottom. That isn't among the levels above, since the state at a charge of +1 misses being stable by 0.19 eV where it comes nearest. In that state, with one unpaired electron and 92% of the atoms' spin on one Pt and one O, it has 5 O at 2.00 to 2.18 Å, where Sr had 12 O at 2.53 to 3.03 Å (of which 7 O are now 3.14 to 3.68 Å away), and lies 1.1 Å off the site.", "At a charge of 0 at least one starting structure didn't settle, or moved atoms too far out for this cell, and is left out. Where Pt has a partly filled d or f shell, its levels are less sure, since its starting structures and spins come from semilocal functionals, and a hybrid too can misplace such a shell."]}, "run_times": ["HSE06 single point, with a search for lower states, in our DFT code, 2 runs (112 atoms): 852 to 8,666 s each on 8 vCPUs (AMD EPYC, Intel Xeon).", "HSE06 relaxation, with a search for lower states, in our DFT code, 8 runs (112 atoms): 1,200 to 4,937 s each on 8 vCPUs (AMD EPYC, Intel Xeon).", "HSE06 band edges of the host in our DFT code (28 atoms): 61 s on 16 vCPUs (AMD EPYC).", "HSE06 relaxation of the host's own cell in our DFT code (28 atoms): 318 s on 8 vCPUs (AMD EPYC).", "HSE06 band edges of the host in our DFT code (28 atoms): 111 s on 8 vCPUs (AMD EPYC).", "DD-RSH-CAM single point, with a search for lower states, in our DFT code, 2 runs (112 atoms): 1,713 to 6,225 s each on 8 vCPUs (AMD EPYC, Intel Xeon).", "DD-RSH-CAM relaxation, with a search for lower states, in our DFT code, 8 runs (112 atoms): 2,359 to 7,242 s each on 8 vCPUs (AMD EPYC, Intel Xeon).", "DD-RSH-CAM band edges of the host in our DFT code (28 atoms): 129 s on 16 vCPUs (AMD EPYC).", "DD-RSH-CAM relaxation of the host's own cell in our DFT code (28 atoms): 524 s on 8 vCPUs (AMD EPYC).", "DD-RSH-CAM band edges of the host in our DFT code (28 atoms): 783 s on 8 vCPUs (Intel Xeon).", "HSE06 single point of a reference in our DFT code, 2 runs (1 atoms): 17 s each on 8 vCPUs (AMD EPYC).", "r²SCAN single point, with a search for lower states, in our DFT code, 5 runs (112 atoms): 219 to 1,165 s each on 8 vCPUs (Intel Xeon).", "r²SCAN single point of a reference in our DFT code, 2 runs (1 atoms): 3 to 6 s each on 8 vCPUs (AMD EPYC, Intel Xeon).", "G₀W₀ of the host in our DFT code (28 atoms): 457 s on 16 vCPUs (Intel Xeon).", "G₀W₀ of a doped supercell in our DFT code, 2 runs (112 atoms): 206 to 207 s each on 16 vCPUs (AMD EPYC)."]}